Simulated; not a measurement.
{"formula": "K3(CO3)F", "space_group": "R-3c", "property": "phonon spectrum", "method": {"name": "harmonic phonons by finite displacements in r²SCAN", "program": "The DFT code for the forces and phonopy 4.13 for the interpolation, with our own scripts for the force constants and sums", "known_error": "In our tests of r²SCAN on insulators without moments, the highest optical frequency at Γ, without any longitudinal shift, was typically 1.3% from the measured one (91 crystals) and the entropy at 298 K 1.2% (62), with nine in ten within about 6 and 4%, but one soft polar mode was 30% too low."}, "notes": ["The force constants are from frozen waves at 4 distinct wavevectors, on a superlattice that is at least 13 Å across.", "The LO–TO splitting is from Born charges and ε∞ found by perturbation theory with r²SCAN.", "The optical frequencies at Γ are without the shift of the longitudinal modes.", "The sums over the modes are given whether or not the crystal survives to each temperature, and leave out anharmonicity and thermal expansion.", "An instability between the calculated wavevectors could be missed, as could a weak one to a uniform strain.", "The Debye temperature is that of a Debye spectrum with the same mean frequency, and can lie far from the usual one, which rests on the sound waves.", "The dispersion's lines are in the reciprocal axes of the conventional cell, and run from Γ up to the wave that doubles the primitive cell. A point with * is interpolated, which is least sure for the lowest branches, and can make a real mode imaginary. At ζ = 0 the longitudinal modes have their shift for that direction.", "Wavevectors q are in the reciprocal axes of the conventional cell.", "The remaining notes are on the crystal's structure and ground state.", "The gap in r²SCAN is typically 20 to 30% too narrow, by our tests."], "values": {"has_imaginary_modes": false, "highest_frequency_cm-1": 1459, "optical_frequencies_at_gamma_cm-1": [75, 75, 83, 83, 107, 116, 116, 116, 117, 117, 122, 128, 132, 147, 147, 147, 152, 152, 163, 163, 167, 167, 172, 172, 180, 185, 218, 228, 230, 257, 257, 264, 264, 682, 682, 684, 684, 868, 868, 1048, 1048, 1383, 1383, 1412, 1412], "highest_longitudinal_frequency_at_gamma_cm-1": 1459, "frequencies_at_zone_boundary_cm-1": {"q = (1/2, 0, 1/2)": [50, 50, 64, 64, 85, 85, 93, 93, 110, 110, 118, 118, 125, 125, 138, 138, 140, 140, 148, 148, 166, 166, 168, 168, 183, 183, 186, 186, 191, 191, 228, 228, 259, 259, 286, 286, 681, 681, 683, 683, 868, 868, 1048, 1048, 1399, 1399, 1431, 1431], "q = (0, 1/2, 1)": [53, 69, 71, 71, 85, 87, 94, 96, 104, 106, 117, 117, 117, 130, 131, 136, 136, 140, 150, 151, 154, 157, 160, 174, 174, 177, 183, 187, 217, 220, 231, 238, 260, 261, 262, 279, 681, 682, 682, 684, 868, 869, 1048, 1048, 1386, 1394, 1433, 1434], "q = (0, 0, 3/2)": [57, 57, 57, 57, 107, 107, 107, 107, 111, 111, 116, 116, 132, 132, 132, 132, 155, 155, 157, 157, 157, 157, 162, 162, 162, 162, 167, 167, 188, 188, 257, 257, 257, 257, 265, 265, 683, 683, 683, 683, 869, 869, 1048, 1048, 1403, 1403, 1403, 1403]}, "dispersion_cm-1": {"(ζ, 0, 0)": {"ζ = 0": [0, 0, 0, 75, 75, 83, 84, 107, 116, 116, 117, 117, 117, 122, 128, 132, 147, 147, 147, 152, 152, 163, 163, 167, 172, 172, 180, 185, 215, 218, 228, 230, 257, 258, 264, 306, 682, 682, 684, 685, 868, 868, 1048, 1048, 1383, 1412, 1412, 1459], "ζ = 3/4*": [45, 55, 67, 76, 82, 90, 94, 96, 108, 116, 118, 125, 126, 128, 131, 142, 142, 145, 146, 150, 159, 165, 166, 166, 170, 171, 179, 184, 191, 193, 243, 249, 257, 258, 268, 282, 681, 682, 684, 684, 868, 869, 1048, 1049, 1397, 1403, 1405, 1427], "ζ = 3/2": [53, 69, 71, 71, 85, 87, 94, 96, 104, 106, 117, 117, 117, 130, 131, 136, 136, 140, 150, 151, 154, 157, 160, 174, 174, 177, 183, 187, 217, 220, 231, 238, 260, 261, 262, 279, 681, 682, 682, 684, 868, 869, 1048, 1048, 1386, 1394, 1433, 1434]}, "(ζ, ζ, 0)": {"ζ = 0": [0, 0, 0, 75, 75, 83, 84, 107, 116, 116, 117, 117, 117, 122, 128, 132, 147, 147, 147, 152, 152, 163, 163, 167, 172, 172, 180, 185, 215, 218, 228, 230, 257, 258, 264, 306, 682, 682, 684, 685, 868, 868, 1048, 1048, 1383, 1412, 1412, 1459], "ζ = 1/3*": [48, 65, 70, 75, 76, 83, 94, 97, 103, 104, 115, 121, 122, 128, 130, 138, 141, 144, 148, 151, 157, 162, 168, 173, 175, 180, 183, 188, 202, 204, 228, 233, 260, 270, 272, 279, 681, 682, 682, 683, 868, 868, 1048, 1049, 1392, 1400, 1425, 1439], "ζ = 1/2": [53, 69, 71, 71, 85, 87, 94, 96, 104, 106, 117, 117, 117, 130, 131, 136, 136, 140, 150, 151, 154, 157, 160, 174, 174, 177, 183, 187, 217, 220, 231, 238, 260, 261, 262, 279, 681, 682, 682, 684, 868, 869, 1048, 1048, 1386, 1394, 1433, 1434]}, "(0, 0, ζ)": {"ζ = 0": [0, 0, 0, 75, 75, 83, 83, 107, 116, 116, 116, 117, 117, 128, 132, 147, 147, 147, 152, 152, 156, 163, 163, 167, 167, 172, 172, 185, 201, 218, 228, 257, 257, 264, 264, 290, 682, 682, 684, 684, 868, 871, 1048, 1048, 1383, 1383, 1412, 1412], "ζ = 3/4*": [32, 32, 65, 70, 70, 90, 90, 103, 114, 114, 123, 123, 124, 134, 137, 142, 142, 148, 152, 152, 159, 161, 161, 166, 166, 169, 169, 183, 194, 197, 246, 256, 256, 262, 262, 283, 683, 683, 684, 684, 868, 871, 1048, 1049, 1389, 1389, 1412, 1412], "ζ = 3/2": [57, 57, 57, 57, 107, 107, 107, 107, 111, 111, 116, 116, 132, 132, 132, 132, 155, 155, 157, 157, 157, 157, 162, 162, 162, 162, 167, 167, 188, 188, 257, 257, 257, 257, 265, 265, 683, 683, 683, 683, 869, 869, 1048, 1048, 1403, 1403, 1403, 1403]}}, "density_of_states": {"bin_width_cm-1": 100, "percent_of_modes": [16, 44, 14, 0, 0, 0, 8, 0, 4, 0, 4, 0, 0, 3, 5]}, "mean_frequency_cm-1": 368, "mean_frequency_by_element_cm-1": {"K": 135, "C": 976, "O": 448, "F": 225}, "debye_temperature_of_the_mean_frequency_K": 707, "widest_gap_cm-1": 375, "branch_groups": [{"branches": 36, "range_cm-1": [0, 306], "kinetic_energy_percent": {"K": 50, "O": 30, "F": 17}}, {"branches": 4, "range_cm-1": [681, 685], "kinetic_energy_percent": {"O": 93}}, {"branches": 2, "range_cm-1": [868, 871], "kinetic_energy_percent": {"C": 80, "O": 20}}, {"branches": 2, "range_cm-1": [1048, 1049], "kinetic_energy_percent": {"O": 100}}, {"branches": 4, "range_cm-1": [1383, 1459], "kinetic_energy_percent": {"C": 73, "O": 27}}], "zero_point_energy_meV_per_atom": 68.5, "vibrational_free_energy_meV_per_atom": {"50 K": 68, "100 K": 65, "200 K": 49, "298 K": 25, "600 K": -85, "1000 K": -285}, "vibrational_entropy_J_per_K_mol_atoms": {"50 K": 2.9, "100 K": 9.4, "200 K": 19.9, "298 K": 27.2, "600 K": 41.8, "1000 K": 53.6}, "isochoric_heat_capacity_J_per_K_mol_atoms": {"50 K": 6.0, "100 K": 12.7, "200 K": 17.2, "298 K": 19.2, "600 K": 22.4, "1000 K": 23.8}, "isochoric_specific_heat_at_298_K_J_per_g_K": 0.784, "mean_on_site_force_constant_N_per_m": {"K": 49, "C": 845, "O": 348, "F": 61}, "rms_displacement_along_one_axis_at_298_K_Å": {"K": 0.141, "C": 0.122, "O": 0.154, "F": 0.124}, "rms_displacement_along_one_axis_at_0_K_Å": {"K": 0.062, "C": 0.06, "O": 0.075, "F": 0.068}, "rms_displacement_by_axis_at_298_K_Å": {"K": {"c": 0.148, "perpendicular to c": 0.138}, "C": {"c": 0.116, "perpendicular to c": 0.124}, "O": {"c": 0.189, "perpendicular to c": 0.134}, "F": {"c": 0.135, "perpendicular to c": 0.118}}}, "structure": {"cell": {"a": 7.421, "c": 16.106}, "sites": [["K", "18e", 0.4305, 0, 0.25], ["C", "6a", 0, 0, 0.25], ["O", "18e", 0.8254, 0, 0.25], ["F", "6b", 0, 0, 0]], "relaxed_in": "r²SCAN", "starting_structure": "a measured one from the Crystallography Open Database"}, "ground_state": {"method": "r²SCAN", "program": "dft", "energy_above_hull_meV_per_atom": 3, "magnetic_order": "none"}, "notes_on_the_results": {"notes": ["The zone's boundary is listed only where a wave doubles the cell. The softest mode there has 58% of its kinetic energy on K and 33% on O. O moves furthest."]}, "run_times": {"this_property": ["r²SCAN single point, 13 runs (16 atoms, 4×4×4 k-mesh): 10 to 20 s each on 4 vCPUs (AMD EPYC), summing to 3.3 min.", "r²SCAN single point, 31 runs (32 atoms, 32 k-points): 7 to 16 s each on 16 vCPUs (AMD EPYC), summing to 7.0 min.", "r²SCAN DFPT permittivity and Born charges with their ground state (16 atoms, 50 k-points, further k-points of its own for the field's response): 10 s on 16 vCPUs (AMD EPYC).", "phonopy, phonon spectrum and thermal properties from given force constants (16 atoms): 3 s on 4 vCPUs (AMD EPYC).", "phonopy, phonon density of states from given force constants (16 atoms): 2 s on 4 vCPUs (AMD EPYC).", "phonopy, phonon dispersion from given force constants (16 atoms): 2 s on 4 vCPUs (AMD EPYC).", "Together these used 2.1 vCPU-hours."]}}